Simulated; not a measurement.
{"step": "MoCp(CO)2(NO)* → Mo(cyclo[CCHCHCHCH])(CO)2(NO)* + H*", "abbreviations": {"Cp": "cyclopentadienyl, C5H5"}, "face": "Mo(110)", "about": "Part of a network of reactions for the thermal atomic layer deposition of Mo on itself. The slab was cut from the crystal at rev-vdW-DF2's lattice (a = 3.149 Å), and is 6.7 Å thick, with its lowest 50% of atoms held. In rev-vdW-DF2's tests of this slab with Cl, CO and an adatom, a finer k-mesh than the energies' moved an energy of adsorption by up to 0.03 eV (1.5%), a wider cell (where the site was the same) by 0.02 eV (0.8%), and more held layers by 0.02 eV (0.9%), where the percentages are of those energies' mean size. ", "method": "Plane-wave PAW DFT in our DFT code. rev-vdW-DF2 made the structures and vibrations, from starts that learned potentials proposed, and r²SCAN+rVV10, optB88-vdW and RPBE are single points on those structures. optB88-vdW is close kin to rev-vdW-DF2, so their agreement shows little, and RPBE has no dispersion, so it binds large fragments too weakly. A star marks what is adsorbed. Each fragment is alone in its cell on a clean face, where a film that grows is crowded and rough. Energies are electronic, with no zero-point energy unless they say so. The slab is Mo100, with its lowest 50 atoms held, in a cell of 1.75 nm² by 25 Å, with a dipole correction. Its k-mesh is 2×2 shifted for structures and 3×3 for energies, which are extrapolated from a Gaussian smearing of 0.2 eV. Each energy had a search for lower electronic states. rev-vdW-DF2's also tested for a magnet, and the other methods have spin only where it found one. Wavenumbers are with the slab held still, so by the reduced mass the stretch of a bond to one of its atoms is too low, by up to about half where that atom is much the lighter. Reactants and products are each at their lowest found, and apart, from runs that aren't among those timed here. For a metal complex that any cycle doses, a whole silane, H2, O2, O3 and N2O, that is only among the forms in which it lands from the gas. Free molecules and solids were relaxed in rev-vdW-DF2 too, in cells and meshes of their own, and each method has one cutoff for them and the slab. Atoms count as bonded within 1.22 times the sum of their covalent radii plus 0.1 Å, and hollows of different stacking aren't told apart.", "search": "The learned potential PET-MAD began 18 scans and 40 guesses with the bonds half made, and refined the lowest, which it also tried at 24 other places. Another learned potential climbed from 32 copies of the lowest tops. DFT tried 2 of the lowest paths, and a lower one may exist. Moves between sites and conformers are taken to be faster than the step. One calculator jumped between all these structures, which is the likely cause of any warning on its trajectory's energy.", "known_errors": ["Against 15 barriers of small molecules on Ru, Rh, Ir and NiAl, derived from measurements (three are those of functionals that match molecular beams, one of them RPBE), the mean absolute error was 0.41 eV (46% of the mean size) in rev-vdW-DF2, 0.50 (55%) in r²SCAN+rVV10, 0.35 (39%) in optB88-vdW and 0.16 (18%) in RPBE. On average rev-vdW-DF2 put the 7 from the gas 0.56 eV (77%) too low, the 5 splittings on the surface 0.29 eV (31%) too low and the 3 recombinations 0.28 eV (22%) too high. In rev-vdW-DF2, 29 differences between them of over 0.2 eV (0.87 on average) were 58% off, and 86% had the right sign. So rev-vdW-DF2 missed our pass mark (0.2 eV and 25%, with differences under 50% off and 85% right in sign). RPBE met it. Trends between faces are barely tested. No measured case had a halogen, a precursor or a large ligand, or was on Mo or a silicide.", "In all 26 whole reactions that were checked against tabulated enthalpies (of metal halides, carbonyls and RuO₄), all four methods put the way from the gaseous precursor to the film too far uphill, by a mean 1.6 to 1.9 eV a molecule (47% to 57% of the mean size). Their spread doesn't show this error, and how it's shared among the steps is unknown.", "A random 162 steps were searched again on PET-MAD alone, about three times as hard and from another seed. In rev-vdW-DF2 its top was over 0.1 eV lower (about 14% of a typical barrier) in 24, and that much higher in 11. Only 10 of the lower ones were converged saddles that lead to the products, and those were at most 0.5 eV lower.", "As a test of the program alone, VASP made r²SCAN+rVV10 single points on the same structures for 1099 steps of smaller fragments without spin. Its barriers differed from our DFT code's by a mean 0.004 eV (0.6% of their mean size), and by at most 0.03."], "outcome": "The top is a saddle that was converged on DFT's forces, with a negative curvature along its mode. DFT relaxations from its two sides gave the structures before and after it. Those could stop at 0.05 eV/Å, so either may be a shelf and no true minimum.", "top_above_the_reactants_eV": {"rev-vdW-DF2": 2.0, "r²SCAN+rVV10": 2.06, "optB88-vdW": 2.04, "RPBE": 2.31, "range": "0.31 eV, 15% of their mean size (0.06 eV without RPBE)"}, "top_above_the_free_molecule_eV": {"rev-vdW-DF2": -4.14, "r²SCAN+rVV10": -4.71, "optB88-vdW": -3.92, "RPBE": -1.19, "range": "3.52 eV, 101% of their mean size (0.79 eV without RPBE)", "signs": "agree"}, "reaction_energy_eV": {"rev-vdW-DF2": -0.24, "r²SCAN+rVV10": -0.36, "optB88-vdW": -0.1, "RPBE": 0.39, "range": "0.75 eV, 275% of their mean size (0.26 eV without RPBE)", "signs": "differ, but only by RPBE's"}, "rates": {"about": "By transition-state theory, at kT/h over the highest in free energy of the top and the two sides, with no tunnelling, diffusion or count of equivalent paths. Where two fragments meet, a constant is per site, and is to be multiplied by both coverages. The adsorbate's atoms vibrate harmonically on a rigid slab, with imaginary modes and those under 50 cm⁻¹ raised to that, which understates the entropy of what is loosely bound.", "°C": [200, 300, 400], "forward": {"rev-vdW-DF2_zero_point_change_to_the_top_eV": -0.19, "rev-vdW-DF2_prefactor_over_the_top_at_300_°C_per_s": "1.8e+12", "log10_rate_constant_per_s": {"rev-vdW-DF2": [-7.2, -3.7, -1.3], "r²SCAN+rVV10": [-7.8, -4.2, -1.7], "optB88-vdW": [-7.6, -4.1, -1.6], "RPBE": [-10.5, -6.5, -3.6], "range": [3.3, 2.8, 2.3], "range_without_RPBE": [0.6, 0.5, 0.4]}}, "backward": {"rev-vdW-DF2_zero_point_change_to_the_top_eV": 0.07, "rev-vdW-DF2_prefactor_over_the_top_at_300_°C_per_s": "6.5e+12", "log10_rate_constant_per_s": {"rev-vdW-DF2": [-11.8, -7.5, -4.5], "r²SCAN+rVV10": [-13.7, -9.1, -5.8], "optB88-vdW": [-10.8, -6.6, -3.8], "RPBE": [-8.4, -4.7, -2.1], "range": [5.3, 4.4, 3.7], "range_without_RPBE": [2.9, 2.5, 2.0]}}, "from_the_gas": {"about": "Of an ideal gas that is trapped at every collision, and then either leaves or takes this step, on 15 sites a nm².", "collisions_per_site_and_s_at_10_Pa": [5100.0, 4700.0, 4300.0], "log10_chance_per_collision": {"rev-vdW-DF2": [0.0, 0.0, 0.0], "r²SCAN+rVV10": [0.0, 0.0, 0.0], "optB88-vdW": [0.0, 0.0, 0.0], "RPBE": [0.0, 0.0, 0.0], "range": [0.0, 0.0, 0.0], "range_without_RPBE": [0.0, 0.0, 0.0]}}}, "in_rev-vdW-DF2": {"apart": {"MoCp(CO)2(NO)*": "Mo to 3 Mo; C to 3 Mo (×2); O to 2 Mo (×2); O to 1 Mo; N to 3 Mo", "Mo(cyclo[CCHCHCHCH])(CO)2(NO)*": "Mo to 3 Mo; C to 2 Mo (×4); C to 1 Mo; C to 3 Mo (×2); O to 2 Mo; N to 3 Mo; O to 1 Mo", "H*": "H to 3 Mo"}, "along_the_path": {"before": {"eV_against_the_top_on_the_structures_mesh": -1.28, "parting_C4–H5_Å": 1.09, "bonded": "Mo to 3 Mo; C to 3 Mo; O to 2 Mo (×2); C to 2 Mo; N to 2 Mo"}, "top": {"eV_against_the_top_on_the_structures_mesh": 0.0, "parting_C4–H5_Å": 1.59, "bonded": "Mo to 3 Mo; C to 1 Mo; H to 2 Mo; C to 3 Mo; O to 3 Mo; C to 2 Mo; N to 2 Mo; O to 2 Mo"}, "after": {"eV_against_the_top_on_the_structures_mesh": -0.29, "parting_C4–H5_Å": 2.25, "bonded": "Mo to 3 Mo; C to 1 Mo; H to 3 Mo; C to 3 Mo; O to 3 Mo; C to 2 Mo; N to 2 Mo; O to 2 Mo"}}, "at_the_top": {"bonds_to_the_slab_Å": {"Mo1–Mo(s)": [2.81, 2.85, 2.9], "C4–Mo(s)": [2.27], "H5–Mo(s)": [1.86, 2.09], "C12–Mo(s)": [2.11, 2.26, 2.31], "O13–Mo(s)": [2.18, 2.21, 2.37], "C14–Mo(s)": [2.01, 2.37], "N16–Mo(s)": [2.05, 2.11], "O17–Mo(s)": [2.15, 2.15]}, "own_bonds_Å": {"Mo1–C2": 2.27, "Mo1–C4": 2.15, "C2–C4": 1.45, "Mo1–C6": 2.32, "C4–C6": 1.45, "Mo1–C8": 2.41, "C6–C8": 1.42, "Mo1–C10": 2.4, "C2–C10": 1.42, "C8–C10": 1.42, "Mo1–C12": 2.03, "C12–O13": 1.38, "Mo1–O15": 2.22, "C14–O15": 1.24, "Mo1–N16": 2.1, "N16–O17": 1.44}, "bader_charge_e": -3.0, "bader_charges_e": {"Mo1": 1.35, "C2": -0.13, "C4": -0.35, "C6": -0.1, "C8": -0.11, "C10": -0.12, "C12": -0.3, "O13": -1.1, "C14": 0.27, "O15": -1.15, "N16": -0.69, "O17": -0.71}, "work_function_eV": {"clean": 4.84, "with_it": 4.38}, "d_band_centre_of_the_bonded_atoms_when_clean_eV": -0.2, "largest_move_of_a_slab_atom_Å": 0.55, "wavenumbers_cm-1": "842i 85 100 118 148 170 173 202 215 239 257 290 324 350 371 384 396 405 406 415 444 453 469 484 580 589 639 671 730 782 804 812 830 861 899 943 991 1026 1048 1098 1172 1278 1327 1384 1394 1425 1458 3094 3130 3148 3162", "structure_Å": "Mo1 0.00 0.00 2.42; C2 -0.35 -2.12 3.15; H3 -1.09 -2.76 2.66; C4 0.99 -1.90 2.68; H5 1.50 -2.96 1.61; C6 1.62 -1.06 3.69; H7 2.65 -0.71 3.68; C8 0.64 -0.69 4.64; H9 0.79 -0.01 5.48; C10 -0.58 -1.35 4.32; H11 -1.52 -1.27 4.86; C12 1.74 0.47 1.47; O13 2.97 -0.16 1.51; C14 -0.41 2.65 1.77; O15 -0.40 2.13 2.89; N16 -1.94 0.12 1.60; O17 -2.74 -1.07 1.71; Mo(s) -1.28 -1.25 0.14; Mo(s) 1.32 -1.51 0.46; Mo(s) 0.53 1.39 0.00; Mo(s) 2.40 -3.93 -0.01; Mo(s) 3.26 1.39 0.01; Mo(s) 4.18 -1.26 0.01; Mo(s) -0.45 3.86 0.16; Mo(s) -2.37 1.39 0.05; Mo(s) -4.09 -1.17 0.04"}}, "notes": ["Whatever has over nine atoms other than H is in a wider cell than the rest. Each energy is taken against its own cell's clean slab."], "doubts": ["Some of these results are doubtful; see the notes after them."], "notes_on_the_results": {"doubts": ["Mo(cyclo[CCHCHCHCH])(CO)2(NO)* has a ligand that touches its Mo only by another atom than the usual N, which is 3.19 Å away.", "Mo(cyclo[CCHCHCHCH])(CO)2(NO)* has a ring that lies on the slab, and holds its Mo by only one carbon, so it's well on the way to splitting.", "On PET-MAD the molecule broke as it landed in 39 of 112 tries, so it probably also has a faster way to split than this one."]}, "run_times": ["a search for a fragment's poses with the learned potential PET-MAD (117 atoms): 1,291 s on 16 vCPUs (AMD EPYC).", "a search for a step's saddles with the learned potential PET-MAD (117 atoms): 2,577 s on 16 vCPUs (AMD EPYC).", "rev-vdW-DF2 search for a saddle and its ends in our DFT code, with the learned potential PET-MAD choosing the steps, 2 runs (117 atoms): 2,604 to 3,516 s each on 16 vCPUs (AMD EPYC, Intel Xeon).", "rev-vdW-DF2 relaxation of a slab in our DFT code (100 atoms): 112 s on 16 vCPUs (AMD EPYC).", "rev-vdW-DF2 single point on a slab in our DFT code, with a search for lower electronic states, 3 runs (100 to 117 atoms): 64 to 721 s each on 16 vCPUs (AMD EPYC).", "r²SCAN+rVV10 single point on a slab in our DFT code, with a search for lower electronic states, 2 runs (100 to 117 atoms): 253 to 401 s each on 16 vCPUs (AMD EPYC).", "optB88-vdW single point on a slab in our DFT code, with a search for lower electronic states, 2 runs (100 to 117 atoms): 78 to 156 s each on 16 vCPUs (AMD EPYC).", "RPBE single point on a slab in our DFT code, with a search for lower electronic states, 2 runs (100 to 117 atoms): 63 to 120 s each on 16 vCPUs (AMD EPYC).", "searches for saddles and their ends with a learned potential, and not DFT (117 atoms): 31 s on one shared H100.", "rev-vdW-DF2 force constants of an adsorbate by finite differences in our DFT code, 3 runs (117 atoms): 1,225 to 1,900 s each on 16 vCPUs (AMD EPYC)."]}